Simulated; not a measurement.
{"formula": "Fe2Pd6Au", "space_group": "C2/m", "property": "magnetocrystalline anisotropy and orbital moments", "method": {"name": "r²SCAN with spin–orbit coupling, in the projected form, by second variation, summed by tetrahedra", "program": "dft", "known_error": "On 20 ferromagnetic metals in our tests, given their measured structures and orders, it had the measured easy direction for 16 and the anisotropy constant within a factor of two for 10, but another order can reverse its sign. r²SCAN has no unique form for spins that can tilt. On 60 random magnets with small cells, in the DFT code but with smearing, older PAW data and coarser k-meshes, the spin–orbit part in its multicollinear form, which we trust less, differed from the projected form's by a median of 21%, and had the other sign for 6. In the projected form, second variation came within 10% of self-consistent runs for 56 of the 58 of those that had both."}, "notes": ["The anisotropy field is 2K/M, the magnetic hardness is √(K/μ₀M²), and the bound on the energy product is for a coercivity as large as that field.", "With so heavy an element, second variation can be a third off a self-consistent result.", "The anisotropy is for 0 K, and includes the dipolar energy. We haven't tested the orbital moments against measurements.", "An element's sites are numbered as they come in the structure.", "The remaining notes are on the crystal's structure and ground state.", "r²SCAN puts the magnetic metals Cr, Fe and Co too low in energy beside many of their compounds, so one that has been made can seem unstable, most of all where that element is among its competing phases.", "r²SCAN can give a metal moments that are too large, or that the real one lacks, and can choose the wrong order."], "structure": {"cell": {"a": 8.658, "b": 3.9, "c": 8.232, "beta": 107.27}, "sites": [["Fe", "4i", 0.3246, 0, 0.7681], ["Pd", "4i", 0.0023, 0, 0.3318], ["Pd", "4i", 0.3325, 0, 0.445], ["Pd", "4i", 0.3331, 0, 0.1127], ["Au", "2a", 0, 0, 0]], "relaxed_in": "r²SCAN", "starting_structure": "a calculated one from the Alexandria database"}, "values": {"anisotropy_constant_MJ_per_m3": 0.19, "anisotropy_energy_meV_per_magnetic_atom": 0.077, "easy_axis": "b", "hard_axis": "[0.71 0 1]", "direction_is_clear_of_the_k_point_error": true, "anisotropy_field_T": 0.63, "magnetic_hardness_parameter": 0.65, "bound_on_the_energy_product_kJ_per_m3": 110, "spin_magnetisation_T": 0.74, "orbital_moments_μB": {"spins along b": {"Fe": 0.065, "Pd1": 0.03, "Pd2": 0.032, "Pd3": 0.023, "Au": 0.025}, "spins along [1 0 −0.61]": {"Fe": 0.063, "Pd1": 0.028, "Pd2": 0.034, "Pd3": 0.025, "Au": 0.029}}}, "ground_state": {"method": "r²SCAN", "program": "dft", "energy_above_hull_meV_per_atom": 22, "magnetic_order": "ferromagnetic"}, "notes_on_the_results": {"notes": ["Spin–orbit coupling is added to the collinear state by second variation. In r²SCAN the spin moments within atomic spheres are Fe 3.53, Pd1 0.28, Pd2 0.28, Pd3 0.24, Au 0.06 μB.", "The easiest direction is b. Spins along [1 0 −0.61] cost 0.077 meV per magnetic atom more, and along [0.71 0 1], the hardest, 0.195. The barrier between the first two is K = 0.187 MJ/m³, to within about 0.014 from the k-points and how they are summed.", "In meV per magnetic atom, the energy along [1 0 −0.61] less that along b is made of +0.081 from spin–orbit coupling in second variation with smearing, −0.012 from removing the smearing and +0.008 from the dipolar fields between the atoms (without a sample's shape). Half the change in each element's spin–orbit energy is Fe +0.071, Pd +0.077, Au −0.075. That splits what two elements cause together equally between them, and would add up to the first part if second order were exact.", "Orbital moments are means over a site's atoms, projected on orthogonalised (Löwdin) atomic orbitals, in second variation, and positive where parallel to the atom's spin.", "The dipolar part is summed over the spin density of the run without spin–orbit coupling. It leaves out each atom's field on itself, taking an atom to be all the points that lie nearest to it.", "In its projected form, r²SCAN sees the spin density only along the direction that is being tested, so a tilt of the spins away from that direction has no exchange field.", "The finest k-mesh has 2,400 points. The directions' energies are summed on it by tetrahedra, which have no smearing but converge more slowly with the k-mesh. The density, the spin and orbital moments and the elements' shares have a Gaussian smearing of 0.1 eV. The PAW data and the cutoff, of 561 eV, are the defaults of the DFT code."]}, "run_times": {"this_property": ["r²SCAN single point (9 atoms, 300 k-points, spin-polarised): 40 s on 8 vCPUs (Intel Xeon).", "NumPy and SciPy, dipolar sum over the spin density: 6 s on 8 vCPUs (Intel Xeon).", "r²SCAN single point with force-theorem magnetic anisotropy, continued from the converged state, 2 runs (9 atoms, 300 k-points, spin-polarised): 2.0 min and 6.6 min (2,400-point k-mesh for the non-self-consistent bands) on 8 vCPUs (Intel Xeon).", "Together these used 75 vCPU-minutes."]}}